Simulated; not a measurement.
{"material": "Pm-3m Fe₄N(100) on I4₁md NbP(001)", "family": "joints between two conductors", "design": {"substrate": "NbP", "film": "Fe4N", "fit": 1}, "method": "One abrupt interface between two stoichiometric slabs in vacuum, at 0 K, with the film strained to the substrate. Indices are on the axes of each space group's standard setting. Each crystal was relaxed beforehand in r²SCAN+rVV10 in VASP. The learned potential PET-MAD ranked its faces and endings, and with D3 chose the arrangement, and but for magnetic metals and some other magnets set the film's thinning and inner displacements and each slab's far face, which DFT holds as they are. On earlier builds of our DFT code (PAW, 480 eV, dipole correction), r²SCAN+rVV10 first relaxed up to 6 Å on each side of the interface, and the same atoms of each slab alone, for up to three pairs of endings. The reported pair is the one that then had the highest work of separation less the cost of its two cuts, which is the potential's less what the bare slabs gain in DFT. The (001) of NbP is cut with its metal outermost. Wherever its bare slab's outer plane isn't yet wholly of P, the method starts that slab again with its outer bilayer slid and turned over, so that each Nb lies over an atom of P in the next bilayer, and each P over one of Nb. The film is then joined to the substrate again. PET-MAD, with D3, tries 48 placings of the two relaxed slabs as rigid bodies, and r²SCAN+rVV10 relaxes the best. That cell ends 0.89 J/m² below the first, so it's reported, and its positions from the learned potential are that placing's. In the reported joined cell, NbP's outer plane is wholly of P. The other bare slab is the search's own, and may not be its lowest.", "check_against_measurements": {"summary": "The works were compared with published values for 30 pairs. The 6 pairs of solid elements, whose values rest on estimated surface energies, were 0.27 J/m² off (root mean square), but the 24 of a metal on a carbide, nitride or boride, mostly measured as liquid drops and then raised by 28% (the median by which the solid metals' calculated surface energies exceed their liquids' measured surface tensions), were 1.3 J/m² too high on average, and their differences hardly beat predicting none (1.15 against 1.26 J/m²). The work functions of 41 faces, nearly all of elements, were 0.31 eV off, and 0.11 eV too low on average. Works between other compounds, and the distance, are unchecked. About a fifth of the library was added after this comparison: most of its magnets, ordered alloys and semimetals, every crystal of over 24 atoms, and those with Pr, Nd or a noble gas.", "properties": {"work of separation": {"bar": "missed, with an error in a change of 1.18 J/m², against a bar of 0.45 and 1.44 for predicting no change", "least_change_taken_as_resolved": "1.45 J/m²"}, "contact potential": {"bar": "missed, with an error in a change of 0.41 eV, against a bar of 0.30 and 0.82 for predicting no change", "least_change_taken_as_resolved": "0.45 eV"}}}, "warnings": ["r²SCAN often makes a magnetic metal's moments too large, as it may Fe₄N's.", "Nothing tests how far the two crystals would react in time, or whether this interface could be grown. Other faces, endings or oxygen contents can give very different values."], "caution": "Some of these results are doubtful; see the notes after them.", "substrate": {"formula": "NbP", "space_group": "I4_1md", "lattice_lengths_A": [3.334, 3.334, 11.399], "face": "(001)", "cells_in_the_ending": 1, "outer_planes_before_relaxing": "Nb, P at 0.9 Å, Nb at 2.8 Å", "on_the_relaxed_bare_face": "each element's outermost atom lies at a depth of 0.0 Å for P and 0.8 Å for Nb", "bare_work_function_eV": 4.59}, "film": {"formula": "Fe4N", "space_group": "Pm-3m", "lattice_lengths_A": [3.789, 3.789, 3.789], "face": "(100)", "cells_in_the_ending": 1, "outer_planes_before_relaxing": "Fe₂, Fe₂N at 1.9 Å", "on_the_relaxed_bare_face": "each element's outermost atom lies at a depth of 0.0 Å for Fe and 2.1 Å for N", "note": "The lattice lengths are the unstrained crystal's, and the bare levels the strained film's.", "bare_work_function_eV": 4.36}, "fit": "4 cells of Fe₄N(100) on 5 of NbP(001), with [001] along [2-10], in 55.6 Å² and 130 atoms; the film is strained by −1.6% and −1.6% in the plane and +1.8% along its normal", "values": {"work_of_separation_J_per_m2": 3.86, "shortest_distance_across_A": 2.23, "contact_potential_eV": -0.24}, "standard_errors": {}, "definitions": {"work_of_separation_J_per_m2": "The energy to part the interface into two relaxed slabs, with the film still strained.", "shortest_distance_across_A": "The shortest distance between an atom of the substrate and one of the film.", "contact_potential_eV": "The film's work function less the substrate's, on the bare faces that join."}, "search": ["the learned potential PET-MAD, with D3's dispersion, relaxed 32 placings of 2 pairs of endings, and has a work of separation of 5.23 J/m² for the first joined cell, against its own bare slabs", "NbP ends, before relaxing and in one cell of its face, in Nb, P at 0.9 Å, Nb at 2.8 Å", "Fe₄N ends, before relaxing and in one cell of its face, in Fe₂, Fe₂N at 1.9 Å", "the potential has no spin, and was given Cr in place of Fe", "in the search, magnetic Fe₄N kept its bulk's structure throughout"], "other_endings": ["ranked 0.72 J/m² behind, before the first pair was started again, was the pair with Fe₄N ending in Fe₂N, Fe₂ at 1.9 Å", "only the first pair of endings was started again, so the others' values aren't given"], "bonding": "shortest distance across 2.23 Å (Fe–P, the film's atom first); contacts within 1.17 times their covalent radii and 0.7 Å of both atoms' shortest: Fe–P 28.8 per nm² at 2.23–2.57 Å, Fe–Nb 9.0 per nm² at 2.83–2.96 Å", "magnetism": ["bulk Fe₄N is ferromagnetic, with 2.7 to 3.1 µB on Fe and 10.9 µB for each formula unit, which came lowest from 6 collinear starts in VASP's r²SCAN before it was relaxed, by 132 meV for each magnetic atom; longer and non-collinear orders weren't tried, and the real crystal's may differ", "in our DFT code, by Hirshfeld's partition and not in VASP's spheres, its magnetic atoms nearest the interface have 2.6 to 2.7 µB on Fe, against 3.2 to 3.4 µB on Fe at the bare face; inside the slab they have 2.5 to 3.0 µB on Fe", "with spins started as in the bulk, the joined cell has 174.9 µB, and its parts 179.4"], "moments_of_the_structures_atoms_bohr_magnetons": [0.0, 0.01, 0.0, 0.0, 0.0, 0.03, 0.01, -0.01, -0.0, -0.03, 0.0, 0.0, 0.0, 0.01, 0.0, 0.03, 0.01, 0.01, -0.0, -0.01, 0.0, 0.0, 0.0, 0.0, 0.0, 0.03, 0.01, -0.0, 0.01, -0.05, 0.0, 0.0, 0.0, 0.01, 0.0, 0.03, 0.01, 0.0, -0.01, -0.02, 0.0, 0.0, 0.0, 0.01, 0.0, 0.02, 0.01, 0.01, -0.01, -0.04, 2.86, 2.83, 0.14, 2.95, 2.65, 2.53, 2.54, 0.14, 2.98, 2.64, 2.54, 2.54, 0.13, 2.96, 2.62, 2.66, 2.59, 0.11, 2.67, 2.62, 2.86, 2.84, 0.14, 2.95, 2.65, 2.53, 2.54, 0.14, 2.98, 2.64, 2.54, 2.53, 0.13, 2.95, 2.63, 2.59, 2.54, 0.11, 2.67, 2.7, 2.86, 2.84, 0.14, 2.95, 2.64, 2.54, 2.54, 0.14, 2.98, 2.64, 2.55, 2.53, 0.13, 2.96, 2.61, 2.54, 2.54, 0.12, 2.66, 2.72, 2.86, 2.84, 0.14, 2.95, 2.65, 2.54, 2.54, 0.14, 2.98, 2.64, 2.55, 2.54, 0.13, 2.96, 2.62, 2.7, 2.58, 0.11, 2.66, 2.65], "structure": {"cell_A": [[3.334, 6.669, 0.0], [-6.669, 3.334, 0.0], [0.0, 0.0, 40.96]], "symbols": "P Nb P Nb P Nb P Nb P Nb P Nb P Nb P Nb P Nb P Nb P Nb P Nb P Nb P Nb P Nb P Nb P Nb P Nb P Nb P Nb P Nb P Nb P Nb P Nb P Nb Fe Fe N Fe Fe Fe Fe N Fe Fe Fe Fe N Fe Fe Fe Fe N Fe Fe Fe Fe N Fe Fe Fe Fe N Fe Fe Fe Fe N Fe Fe Fe Fe N Fe Fe Fe Fe N Fe Fe Fe Fe N Fe Fe Fe Fe N Fe Fe Fe Fe N Fe Fe Fe Fe N Fe Fe Fe Fe N Fe Fe Fe Fe N Fe Fe Fe Fe N Fe Fe", "substrate_atoms": 50, "positions_from_the_learned_potential_A": [[-1.67, 4.99, 6.7], [0.0, 6.66, 7.58], [-3.33, 4.99, 9.52], [-1.67, 6.66, 10.49], [-3.33, 3.33, 12.38], [-1.67, 5.0, 13.32], [-1.67, 3.33, 15.21], [0.0, 5.0, 16.08], [-3.33, 8.34, 18.79], [1.67, 3.33, 17.96], [-1.67, 8.33, 6.7], [-3.33, 3.33, 7.58], [-3.33, 8.33, 9.52], [-5.0, 3.33, 10.49], [-3.33, 6.67, 12.38], [-1.67, 8.34, 13.32], [-1.67, 6.67, 15.21], [-3.33, 1.67, 16.08], [-0.0, 1.67, 18.79], [-1.67, 3.33, 17.96], [-5.0, 4.99, 6.7], [-3.33, 6.66, 7.58], [0.0, 1.66, 9.52], [-5.0, 6.66, 10.49], [-6.67, 3.33, 12.38], [-5.0, 5.0, 13.32], [-5.0, 3.33, 15.21], [-3.33, 5.0, 16.08], [-0.0, 5.0, 18.79], [-5.0, 3.33, 17.96], [1.67, 4.99, 6.7], [-3.33, 9.99, 7.58], [0.0, 4.99, 9.52], [1.67, 6.66, 10.49], [-0.0, 3.33, 12.38], [1.67, 5.0, 13.32], [1.67, 3.33, 15.21], [-3.33, 8.34, 16.08], [-0.0, 8.34, 18.79], [-1.67, 6.67, 17.96], [-1.67, 1.66, 6.7], [0.0, 3.33, 7.58], [0.0, 8.33, 9.52], [-1.67, 3.33, 10.49], [-0.0, 6.67, 12.38], [-1.67, 1.67, 13.32], [1.67, 6.67, 15.21], [0.0, 1.67, 16.08], [-3.33, 5.0, 18.79], [1.67, 6.67, 17.96], [-1.73, 1.67, 34.26], [2.44, 5.83, 34.26], [-0.06, 0.83, 34.26], [0.77, 6.67, 32.33], [-0.06, 0.83, 32.33], [-1.73, 1.67, 30.4], [2.44, 5.83, 30.4], [-0.06, 0.83, 30.4], [0.77, 6.67, 28.47], [-0.06, 0.83, 28.47], [-1.73, 1.67, 26.55], [2.44, 5.83, 26.55], [-0.06, 0.83, 26.55], [0.78, 6.66, 24.61], [-0.06, 0.83, 24.62], [-1.72, 1.66, 22.66], [2.44, 5.83, 22.66], [-0.06, 0.83, 22.7], [0.78, 6.66, 20.98], [-0.06, 0.83, 20.61], [-0.06, 5.0, 34.26], [0.77, 2.5, 34.26], [1.6, 4.17, 34.26], [-0.9, 3.33, 32.33], [1.6, 4.17, 32.33], [-0.06, 5.0, 30.4], [0.77, 2.5, 30.4], [1.6, 4.17, 30.4], [-0.9, 3.33, 28.47], [1.6, 4.17, 28.47], [-0.06, 5.0, 26.55], [0.77, 2.5, 26.55], [1.6, 4.17, 26.55], [-0.9, 3.33, 24.61], [1.6, 4.16, 24.62], [-0.06, 4.99, 22.66], [0.78, 2.49, 22.66], [1.61, 4.16, 22.7], [-0.89, 3.33, 20.98], [1.61, 4.18, 20.61], [-5.07, 3.33, 34.26], [-0.9, 7.5, 34.26], [-3.4, 2.5, 34.26], [-2.56, 8.33, 32.33], [-3.4, 2.5, 32.33], [-5.07, 3.33, 30.4], [-0.9, 7.5, 30.4], [-3.4, 2.5, 30.4], [-2.56, 8.33, 28.47], [-3.4, 2.5, 28.47], [-5.07, 3.33, 26.55], [-0.9, 7.5, 26.55], [-3.4, 2.5, 26.55], [-2.56, 8.33, 24.61], [-3.4, 2.5, 24.62], [-5.06, 3.33, 22.66], [-0.89, 7.49, 22.66], [-3.39, 2.49, 22.7], [-2.56, 8.33, 20.98], [-3.39, 2.51, 20.61], [-3.4, 6.67, 34.26], [-2.56, 4.17, 34.26], [-1.73, 5.83, 34.26], [-4.23, 5.0, 32.33], [-1.73, 5.83, 32.33], [-3.4, 6.67, 30.4], [-2.56, 4.17, 30.4], [-1.73, 5.83, 30.4], [-4.23, 5.0, 28.47], [-1.73, 5.83, 28.47], [-3.4, 6.67, 26.55], [-2.56, 4.17, 26.55], [-1.73, 5.83, 26.55], [-4.23, 5.0, 24.61], [-1.73, 5.84, 24.62], [-3.39, 6.67, 22.66], [-2.56, 4.16, 22.66], [-1.72, 5.83, 22.7], [-4.22, 5.0, 20.98], [-1.73, 5.83, 20.61]], "relaxed_positions_A": [[-1.67, 4.99, 6.7], [0.0, 6.66, 7.58], [-3.33, 4.99, 9.52], [-1.67, 6.66, 10.49], [-3.33, 3.33, 12.38], [-1.67, 5.0, 13.32], [-1.66, 3.33, 15.22], [0.0, 5.0, 16.1], [-3.38, 8.28, 18.83], [1.65, 3.32, 17.95], [-1.67, 8.33, 6.7], [-3.33, 3.33, 7.58], [-3.33, 8.33, 9.52], [-5.0, 3.33, 10.49], [-3.33, 6.67, 12.38], [-1.67, 8.34, 13.32], [-1.67, 6.67, 15.22], [-3.33, 1.67, 16.1], [-0.03, 1.67, 18.84], [-1.67, 3.34, 17.97], [-5.0, 4.99, 6.7], [-3.33, 6.66, 7.58], [0.0, 1.66, 9.52], [-5.0, 6.66, 10.49], [-6.67, 3.33, 12.38], [-5.0, 5.0, 13.32], [-5.0, 3.34, 15.23], [-3.34, 5.0, 16.1], [0.01, 5.01, 18.88], [-5.0, 3.33, 18.03], [1.67, 4.99, 6.7], [-3.33, 9.99, 7.58], [0.0, 4.99, 9.52], [1.67, 6.66, 10.49], [0.0, 3.33, 12.38], [1.67, 5.0, 13.32], [1.67, 3.34, 15.22], [-3.33, 8.34, 16.1], [0.03, 8.33, 18.8], [-1.65, 6.68, 17.96], [-1.67, 1.66, 6.7], [0.0, 3.33, 7.58], [0.0, 8.33, 9.52], [-1.67, 3.33, 10.49], [0.0, 6.67, 12.38], [-1.67, 1.67, 13.32], [1.67, 6.67, 15.22], [0.0, 1.66, 16.1], [-3.29, 5.04, 18.82], [1.68, 6.66, 17.96], [-1.45, 1.57, 34.14], [2.72, 5.74, 34.14], [0.22, 0.74, 34.14], [1.05, 6.57, 32.21], [0.22, 0.74, 32.21], [-1.45, 1.57, 30.28], [2.72, 5.74, 30.28], [0.22, 0.74, 30.28], [1.05, 6.57, 28.35], [0.22, 0.74, 28.35], [-1.45, 1.57, 26.42], [2.72, 5.74, 26.42], [0.22, 0.74, 26.42], [1.03, 6.55, 24.49], [0.17, 0.78, 24.46], [-1.7, 1.31, 22.38], [2.94, 5.56, 22.62], [0.09, 0.72, 22.52], [0.35, 6.77, 20.47], [-0.17, 0.18, 20.55], [0.22, 4.91, 34.14], [1.05, 2.41, 34.14], [1.89, 4.07, 34.14], [-0.61, 3.24, 32.21], [1.89, 4.07, 32.21], [0.22, 4.91, 30.28], [1.05, 2.41, 30.28], [1.89, 4.07, 30.28], [-0.61, 3.24, 28.35], [1.89, 4.07, 28.35], [0.22, 4.91, 26.42], [1.05, 2.41, 26.42], [1.89, 4.07, 26.42], [-0.62, 3.26, 24.57], [1.88, 4.02, 24.46], [0.23, 5.14, 22.52], [0.66, 2.54, 22.5], [1.79, 4.08, 22.53], [-0.37, 3.27, 20.48], [1.74, 4.66, 20.56], [-4.78, 3.24, 34.14], [-0.61, 7.41, 34.14], [-3.12, 2.41, 34.14], [-2.28, 8.24, 32.21], [-3.12, 2.41, 32.21], [-4.78, 3.24, 30.28], [-0.61, 7.41, 30.28], [-3.12, 2.41, 30.28], [-2.28, 8.24, 28.35], [-3.12, 2.41, 28.35], [-4.78, 3.24, 26.42], [-0.61, 7.41, 26.42], [-3.12, 2.41, 26.42], [-2.27, 8.26, 24.55], [-3.12, 2.36, 24.46], [-4.77, 3.51, 22.5], [-0.94, 7.51, 22.49], [-3.22, 2.44, 22.52], [-1.84, 8.32, 20.46], [-3.15, 3.13, 20.52], [-3.12, 6.57, 34.14], [-2.28, 4.07, 34.14], [-1.45, 5.74, 34.14], [-3.95, 4.91, 32.21], [-1.45, 5.74, 32.21], [-3.12, 6.57, 30.28], [-2.28, 4.07, 30.28], [-1.45, 5.74, 30.28], [-3.95, 4.91, 28.35], [-1.45, 5.74, 28.35], [-3.12, 6.57, 26.42], [-2.28, 4.07, 26.42], [-1.45, 5.74, 26.42], [-3.97, 4.87, 24.5], [-1.49, 5.78, 24.46], [-3.39, 6.27, 22.41], [-2.04, 3.9, 22.62], [-1.58, 5.73, 22.53], [-4.78, 5.08, 20.49], [-1.75, 5.34, 20.55]], "largest_force_eV_per_A": 0.154}, "notes_on_the_results": {"warnings": ["The joined cell has rearranged, moving an atom of Nb in NbP by 2.0 Å, and another search could end elsewhere.", "Alone, the slab of NbP has rearranged, moving an atom of Nb by 2.0 Å, much as in the joined cell. Its bare levels are that slab's, and the work is measured against it.", "Relaxation hadn't settled in the joined cell (0.15 eV/Å).", "The new slab is one more start, and not a search of the face's reconstructions, and the second joined cell is one more placing. A lower joined cell would have a higher work, and could have another line-up and dipole. The comparison with measurements had each search's own bare slabs and joined cell, so it doesn't test a work that is found this way.", "The pairs of endings were ranked before this one was started again, and another could come first if it were too. The standard errors don't allow for that, or for a tie between endings."]}, "run_times": ["structure search with the learned potential PET-MAD and D3 (130 atoms): 136 s on 16 vCPUs (AMD EPYC).", "r²SCAN+rVV10 relaxation of a slab in our DFT code, 5 runs (50 to 130 atoms): 37 to 2,648 s each on 16 vCPUs (AMD EPYC, Intel Xeon).", "r²SCAN+rVV10 single point of a slab in our DFT code, 2 runs (130 atoms): 238 to 733 s each on 60 vCPUs (AMD EPYC, Intel Xeon).", "r²SCAN+rVV10 single point of a slab in our DFT code, 3 runs (50 to 80 atoms): 32 to 263 s each on 16 vCPUs (AMD EPYC).", "r²SCAN+rVV10 single point of a slab, with spin, in our DFT code, 2 runs (130 atoms): 324 to 335 s each on 32 vCPUs (AMD EPYC).", "r²SCAN+rVV10 single point of a slab in our DFT code, 2 runs (50 atoms): 70 to 163 s each on 8 vCPUs (Intel Xeon).", "r²SCAN+rVV10 single point of a slab, with spin, in our DFT code (80 atoms): 228 s on 16 vCPUs (AMD EPYC).", "r²SCAN+rVV10 relaxation of a slab in our DFT code (50 atoms): 118 s on 8 vCPUs (Intel Xeon).", "search of a film's placings with the learned potential PET-MAD and D3 (130 atoms): 60 s on 16 vCPUs (Intel Xeon).", "r²SCAN+rVV10 relaxation of a slab in our DFT code, 2 runs (130 atoms): 4,280 to 4,377 s each on 16 vCPUs (Intel Xeon)."]}